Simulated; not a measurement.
{"material": "Pnma Ni₃B(001) on I4/mcm Cr₅B₃(112)", "family": "joints between two conductors", "design": {"substrate": "Cr5B3", "film": "Ni3B", "fit": 1}, "method": "One abrupt interface between two stoichiometric slabs in vacuum, at 0 K, with the film strained to the substrate. Indices are on the axes of each space group's standard setting. Each crystal was relaxed beforehand in r²SCAN+rVV10 in VASP. The learned potential PET-MAD ranked its faces and endings, and with D3 chose the arrangement, and but for magnetic metals and some other magnets set the film's thinning and inner displacements and each slab's far face, which DFT holds as they are. r²SCAN+rVV10 in our DFT code (PAW, 480 eV, dipole correction) relaxed up to 6 Å on each side of the interface, and the same atoms of each slab alone, for up to three pairs of endings. The values are those of the pair with the highest work of separation less the cost of its two cuts, which is the potential's less what the bare slabs gain in DFT.", "check_against_measurements": {"summary": "The works were compared with published values for 30 pairs. The 6 pairs of solid elements, whose values rest on estimated surface energies, were 0.27 J/m² off (root mean square), but the 24 of a metal on a carbide, nitride or boride, mostly measured as liquid drops and then raised by 28% (the median by which the solid metals' calculated surface energies exceed their liquids' measured surface tensions), were 1.3 J/m² too high on average, and their differences hardly beat predicting none (1.15 against 1.26 J/m²). The work functions of 41 faces, nearly all of elements, were 0.31 eV off, and 0.11 eV too low on average. Works between other compounds, and the distance, are unchecked. About a fifth of the library was added after this comparison: most of its magnets, ordered alloys and semimetals, every crystal of over 24 atoms, and those with Pr, Nd or a noble gas.", "properties": {"work of separation": {"bar": "missed, with an error in a change of 1.18 J/m², against a bar of 0.45 and 1.44 for predicting no change", "least_change_taken_as_resolved": "1.45 J/m²"}, "contact potential": {"bar": "missed, with an error in a change of 0.41 eV, against a bar of 0.30 and 0.82 for predicting no change", "least_change_taken_as_resolved": "0.45 eV"}}}, "warnings": ["Nothing tests how far the two crystals would react in time, or whether this interface could be grown. Other faces, endings or oxygen contents can give very different values."], "caution": "Some of these results are doubtful; see the notes after them.", "substrate": {"formula": "Cr5B3", "space_group": "I4/mcm", "lattice_lengths_A": [5.404, 5.404, 9.836], "face": "(112)", "cells_in_the_ending": 1, "outer_planes_before_relaxing": "Cr₂B, Cr at 0.4 Å, Cr₂ at 0.8 Å, Cr₃ at 1.3 Å", "on_the_relaxed_bare_face": "each element's outermost atom lies at a depth of 0.0 Å for B and 0.4 Å for Cr", "bare_work_function_eV": 5.02}, "film": {"formula": "Ni3B", "space_group": "Pnma", "lattice_lengths_A": [5.139, 6.54, 4.328], "face": "(001)", "cells_in_the_ending": 1, "outer_planes_before_relaxing": "NiB, Ni₂ at 0.4 Å, Ni₃ at 1.3 Å, B at 1.6 Å", "on_the_relaxed_bare_face": "each element's outermost atom lies at a depth of 0.0 Å for B and 0.2 Å for Ni", "note": "The lattice lengths are the unstrained crystal's, and the bare levels the strained film's.", "bare_work_function_eV": 5.18}, "fit": "3 cells of Ni₃B(001) on 2 of Cr₅B₃(112), with [010] along [11-1], in 95.2 Å² and 272 atoms; the film is strained by −0.9% and −4.8% in the plane and +3.2% along its normal", "values": {"work_of_separation_J_per_m2": 5.28, "shortest_distance_across_A": 1.93, "contact_potential_eV": 0.16}, "standard_errors": {"work_of_separation_J_per_m2": 0.05, "contact_potential_eV": 0.01, "shortest_distance_across_A": 0.1}, "definitions": {"work_of_separation_J_per_m2": "The energy to part the interface into two relaxed slabs, with the film still strained.", "shortest_distance_across_A": "The shortest distance between an atom of the substrate and one of the film.", "contact_potential_eV": "The film's work function less the substrate's, on the bare faces that join.", "standard_errors": "Rough allowances for tied endings, a field in a slab, charge in r²SCAN's bands or a semimetal's gap on the k-mesh. They aren't statistical, and leave out the method's own error."}, "search": ["the learned potential PET-MAD, with D3's dispersion, relaxed 72 placings of 9 pairs of endings, and has a work of separation of 5.33 J/m² for this one", "Cr₅B₃ ends, before relaxing and in one cell of its face, in Cr₂B, Cr at 0.4 Å, Cr₂ at 0.8 Å, Cr₃ at 1.3 Å", "Ni₃B ends, before relaxing and in one cell of its face, in NiB, Ni₂ at 0.4 Å, Ni₃ at 1.3 Å, B at 1.6 Å"], "other_endings": ["in the same DFT with Ni₃B ending in B, NiB at 0.7 Å, Ni₂ at 0.9 Å, Ni₃ at 1.8 Å, which ranks 0.07 J/m² behind: contact potential +0.19 eV and work of separation 5.39 J/m², with a bare work function of 5.21 eV for Ni₃B and B–B nearest across (its joined cell's furthest atom, of Ni, moved 1.39 Å; less sure, for a rearranged joined cell, a rearranged bare slab and the start of a reaction or of mixing)", "in the same DFT with Cr₅B₃ ending in Cr₂, Cr₃ at 0.6 Å, B at 0.8 Å, CrB₄ at 1.5 Å and Ni₃B ending in B, NiB at 0.7 Å, Ni₂ at 0.9 Å, Ni₃ at 1.8 Å, which ranks 0.32 J/m² behind: contact potential +1.25 eV and work of separation 5.19 J/m², with a bare work function of 3.96 eV for Cr₅B₃, a bare work function of 5.21 eV for Ni₃B and B–B nearest across (its joined cell's furthest atom, of B, moved 3.21 Å; less sure, for a rearranged joined cell, a rearranged bare slab and the start of a reaction or of mixing)", "another pair of endings ties with the first, in this ranking or in the potential's alone, so its values could have come first"], "bonding": "shortest distance across 1.93 Å (Ni–B, the film's atom first); contacts within 1.17 times their covalent radii and 0.7 Å of both atoms' shortest: Ni–B 5.3 per nm² at 1.93–2.40 Å, B–Cr 9.5 per nm² at 2.11–2.46 Å, Ni–Cr 42.0 per nm² at 2.25–2.80 Å", "structure": {"cell_A": [[6.228, 0.0, 0.0], [0.0, 15.286, 0.0], [0.0, 0.0, 38.4]], "symbols": "Cr B B B B Cr B Cr Cr Cr Cr Cr Cr Cr Cr B Cr B B B B Cr B Cr Cr Cr Cr Cr Cr Cr Cr B Cr B B B B Cr B Cr Cr Cr Cr Cr Cr Cr Cr B Cr B B B B Cr B Cr Cr Cr Cr Cr Cr Cr Cr B Cr B B B B Cr B Cr Cr Cr Cr Cr Cr Cr Cr B Cr B B B B Cr B Cr Cr Cr Cr Cr Cr Cr Cr B Cr B B B B Cr B Cr Cr Cr Cr Cr Cr Cr Cr B Cr B B B B Cr B Cr Cr Cr Cr Cr Cr Cr Cr B B Ni Ni Ni Ni Ni Ni B B Ni Ni Ni Ni Ni Ni B B Ni Ni Ni Ni Ni Ni B B Ni Ni Ni Ni Ni Ni B B Ni Ni Ni Ni Ni Ni B B Ni Ni Ni Ni Ni Ni B B Ni Ni Ni Ni Ni Ni B B Ni Ni Ni Ni Ni Ni B B Ni Ni Ni Ni Ni Ni B B Ni Ni Ni Ni Ni Ni B B Ni Ni Ni Ni Ni Ni B B Ni Ni Ni Ni Ni Ni B B Ni Ni Ni Ni Ni Ni B B Ni Ni Ni Ni Ni Ni B B Ni Ni Ni Ni Ni Ni B B Ni Ni Ni Ni Ni Ni B B Ni Ni Ni Ni Ni Ni B B Ni Ni Ni Ni Ni Ni B", "substrate_atoms": 128, "positions_from_the_learned_potential_A": [[2.36, 1.91, 6.96], [1.19, 0.1, 7.1], [1.19, 3.73, 7.1], [4.27, 1.08, 6.86], [4.27, 2.75, 6.86], [0.01, 1.91, 7.15], [4.81, 5.73, 7.57], [3.17, 7.07, 7.71], [3.17, 4.39, 7.7], [0.84, 5.73, 7.93], [5.49, 3.86, 8.19], [5.49, 15.25, 8.19], [3.94, 1.91, 8.84], [1.57, 0.62, 9.09], [1.57, 3.2, 9.09], [6.05, 1.91, 9.19], [4.67, 5.73, 9.73], [3.52, 3.83, 9.85], [3.52, 15.28, 9.85], [0.38, 4.83, 9.84], [0.38, 6.63, 9.84], [2.34, 5.73, 10.01], [0.92, 1.91, 10.62], [5.46, 3.25, 10.73], [5.46, 0.58, 10.73], [3.08, 1.91, 10.98], [1.54, 15.28, 11.39], [1.54, 3.83, 11.39], [0.03, 5.73, 11.78], [3.85, 4.42, 12.0], [3.85, 7.04, 12.0], [2.16, 5.73, 12.17], [0.77, 1.91, 12.73], [5.83, 0.0, 12.88], [5.83, 3.82, 12.88], [2.71, 1.01, 12.88], [2.71, 2.81, 12.88], [4.65, 1.91, 13.02], [3.25, 5.73, 13.58], [1.55, 7.04, 13.74], [1.56, 4.43, 13.75], [5.38, 5.74, 13.96], [3.88, 3.82, 14.36], [3.88, 15.28, 14.39], [2.35, 1.9, 14.8], [6.19, 0.6, 15.04], [6.18, 3.21, 15.01], [4.5, 1.9, 15.17], [3.06, 5.74, 15.71], [1.88, 3.82, 15.85], [1.92, 15.28, 15.91], [5.04, 4.84, 15.86], [5.04, 6.66, 15.91], [0.72, 5.78, 16.08], [5.57, 1.91, 16.66], [3.87, 3.24, 16.67], [3.89, 0.59, 16.73], [1.48, 1.91, 17.0], [0.09, 0.04, 17.39], [0.01, 3.82, 17.38], [4.46, 5.67, 17.68], [2.22, 4.4, 17.86], [2.03, 7.26, 17.85], [0.46, 5.85, 18.25], [2.36, 9.56, 6.96], [1.19, 7.74, 7.1], [1.19, 11.37, 7.1], [4.27, 8.72, 6.86], [4.27, 10.39, 6.86], [0.01, 9.56, 7.15], [4.81, 13.38, 7.57], [3.17, 14.72, 7.71], [3.17, 12.04, 7.7], [0.84, 13.38, 7.93], [5.49, 11.5, 8.19], [5.49, 7.61, 8.19], [3.94, 9.55, 8.84], [1.57, 8.27, 9.09], [1.57, 10.84, 9.09], [6.05, 9.55, 9.19], [4.67, 13.37, 9.73], [3.52, 11.48, 9.85], [3.52, 7.63, 9.85], [0.38, 12.47, 9.84], [0.38, 14.28, 9.84], [2.34, 13.38, 10.01], [0.92, 9.55, 10.62], [5.46, 10.89, 10.73], [5.46, 8.22, 10.73], [3.08, 9.55, 10.98], [1.54, 7.64, 11.39], [1.54, 11.47, 11.39], [0.03, 13.38, 11.78], [3.85, 12.06, 12.0], [3.85, 14.69, 12.0], [2.16, 13.38, 12.17], [0.77, 9.55, 12.73], [5.83, 7.64, 12.88], [5.83, 11.46, 12.88], [2.71, 8.65, 12.88], [2.71, 10.46, 12.88], [4.65, 9.56, 13.02], [3.26, 13.38, 13.59], [1.57, 14.68, 13.77], [1.57, 12.07, 13.77], [5.39, 13.38, 14.0], [3.89, 11.48, 14.38], [3.87, 7.64, 14.36], [2.34, 9.57, 14.77], [6.17, 8.23, 15.04], [6.17, 10.87, 15.03], [4.48, 9.56, 15.16], [3.1, 13.36, 15.75], [1.91, 11.45, 15.89], [1.95, 7.64, 15.75], [5.05, 12.47, 15.95], [5.05, 14.27, 15.94], [0.75, 13.35, 16.11], [5.55, 9.54, 16.61], [3.89, 10.88, 16.72], [3.83, 8.22, 16.66], [1.43, 9.51, 16.89], [5.91, 7.77, 17.74], [6.21, 11.38, 17.5], [4.63, 13.4, 17.88], [2.28, 11.96, 17.99], [2.38, 14.54, 17.92], [0.65, 13.28, 18.27], [0.55, 1.09, 31.54], [3.66, 3.8, 31.34], [5.58, 2.52, 31.32], [1.74, 2.52, 31.32], [5.57, 15.21, 30.67], [1.76, 15.21, 30.67], [3.66, 1.49, 30.36], [0.55, 3.55, 30.05], [3.66, 14.95, 29.67], [0.55, 1.67, 29.32], [4.86, 3.24, 29.13], [2.46, 3.24, 29.13], [4.85, 0.64, 28.33], [2.47, 0.64, 28.33], [0.55, 14.42, 28.14], [3.66, 2.17, 27.85], [0.55, 0.96, 27.42], [3.66, 3.99, 27.04], [5.59, 2.48, 26.92], [1.74, 2.48, 26.92], [5.59, 15.24, 26.09], [1.73, 15.24, 26.09], [3.67, 1.45, 25.96], [0.55, 3.52, 25.62], [3.66, 14.92, 25.17], [0.54, 1.7, 24.83], [4.85, 3.2, 24.7], [2.47, 3.2, 24.7], [4.84, 0.66, 23.87], [2.47, 0.64, 23.88], [0.53, 14.42, 23.69], [3.66, 2.14, 23.32], [0.53, 0.96, 22.98], [3.61, 3.99, 22.69], [5.59, 2.48, 22.44], [1.76, 2.41, 22.43], [5.54, 0.13, 21.59], [1.74, 15.26, 21.64], [3.73, 1.69, 21.23], [0.61, 3.45, 21.27], [3.56, 15.07, 20.68], [0.07, 2.0, 20.01], [4.46, 3.59, 19.14], [2.33, 3.27, 20.13], [4.5, 0.57, 19.1], [2.16, 0.97, 19.49], [0.42, 14.72, 19.57], [3.17, 2.22, 18.4], [0.55, 6.18, 31.54], [3.66, 8.89, 31.34], [5.58, 7.62, 31.32], [1.74, 7.62, 31.32], [5.57, 5.02, 30.67], [1.76, 5.02, 30.67], [3.66, 6.59, 30.36], [0.55, 8.64, 30.05], [3.66, 4.76, 29.67], [0.55, 6.77, 29.32], [4.86, 8.33, 29.13], [2.46, 8.33, 29.13], [4.85, 5.73, 28.33], [2.47, 5.73, 28.33], [0.55, 4.23, 28.14], [3.66, 7.27, 27.85], [0.55, 6.06, 27.42], [3.66, 9.08, 27.04], [5.59, 7.58, 26.92], [1.74, 7.58, 26.92], [5.59, 5.05, 26.09], [1.73, 5.05, 26.09], [3.67, 6.54, 25.96], [0.55, 8.61, 25.62], [3.66, 4.73, 25.17], [0.54, 6.8, 24.83], [4.85, 8.29, 24.7], [2.47, 8.3, 24.7], [4.86, 5.78, 23.88], [2.46, 5.77, 23.9], [0.56, 4.23, 23.73], [3.67, 7.33, 23.44], [0.5, 6.06, 22.97], [3.71, 9.11, 22.56], [5.59, 7.57, 22.29], [1.71, 7.59, 22.47], [5.56, 4.87, 21.72], [1.69, 5.07, 21.68], [3.64, 6.38, 21.75], [0.59, 8.68, 21.12], [3.74, 4.56, 20.81], [0.75, 7.0, 20.1], [5.07, 8.59, 19.98], [2.73, 8.14, 20.41], [4.95, 6.14, 19.83], [2.67, 5.75, 19.59], [0.41, 4.47, 19.6], [3.88, 7.51, 18.78], [0.55, 11.28, 31.54], [3.66, 13.99, 31.34], [5.58, 12.71, 31.32], [1.74, 12.71, 31.32], [5.57, 10.12, 30.67], [1.76, 10.12, 30.67], [3.66, 11.68, 30.36], [0.55, 13.74, 30.05], [3.66, 9.86, 29.67], [0.55, 11.86, 29.32], [4.86, 13.43, 29.13], [2.46, 13.43, 29.13], [4.85, 10.83, 28.33], [2.47, 10.83, 28.33], [0.55, 9.32, 28.14], [3.66, 12.36, 27.85], [0.55, 11.15, 27.42], [3.66, 14.18, 27.04], [5.59, 12.67, 26.92], [1.74, 12.67, 26.92], [5.59, 10.15, 26.09], [1.73, 10.14, 26.09], [3.67, 11.64, 25.96], [0.55, 13.71, 25.62], [3.66, 9.83, 25.17], [0.54, 11.89, 24.83], [4.85, 13.39, 24.7], [2.47, 13.39, 24.7], [4.85, 10.83, 23.85], [2.47, 10.84, 23.85], [0.52, 9.32, 23.68], [3.65, 12.39, 23.43], [0.57, 11.14, 22.97], [3.67, 14.2, 22.58], [5.6, 12.66, 22.49], [1.72, 12.69, 22.41], [5.63, 10.3, 21.51], [1.78, 10.18, 21.58], [3.67, 11.68, 21.55], [0.48, 13.75, 21.29], [3.7, 9.92, 20.65], [0.52, 12.06, 19.97], [4.78, 13.5, 20.36], [2.47, 13.4, 20.09], [4.52, 11.31, 19.29], [3.17, 9.52, 18.59], [0.88, 9.7, 19.3], [2.45, 11.18, 19.94]], "relaxed_positions_A": [[2.36, 1.91, 6.96], [1.19, 0.1, 7.1], [1.19, 3.73, 7.1], [4.27, 1.08, 6.86], [4.27, 2.75, 6.86], [0.01, 1.91, 7.15], [4.81, 5.73, 7.57], [3.17, 7.07, 7.71], [3.17, 4.39, 7.7], [0.84, 5.73, 7.93], [5.49, 3.86, 8.19], [5.49, 15.25, 8.19], [3.94, 1.91, 8.84], [1.57, 0.62, 9.09], [1.57, 3.2, 9.09], [6.05, 1.91, 9.19], [4.67, 5.73, 9.73], [3.52, 3.83, 9.85], [3.52, 15.28, 9.85], [0.38, 4.83, 9.84], [0.38, 6.63, 9.84], [2.34, 5.73, 10.01], [0.92, 1.91, 10.62], [5.46, 3.25, 10.73], [5.46, 0.58, 10.73], [3.08, 1.91, 10.98], [1.54, 15.28, 11.39], [1.54, 3.83, 11.39], [0.03, 5.73, 11.78], [3.85, 4.42, 12.0], [3.85, 7.04, 12.0], [2.16, 5.73, 12.17], [0.77, 1.91, 12.73], [5.83, 0.0, 12.88], [5.83, 3.82, 12.88], [2.71, 1.01, 12.88], [2.71, 2.81, 12.88], [4.65, 1.91, 13.04], [3.26, 5.73, 13.58], [1.57, 7.04, 13.74], [1.57, 4.42, 13.76], [5.38, 5.74, 13.98], [3.89, 3.83, 14.36], [3.9, 15.27, 14.4], [2.37, 1.91, 14.8], [6.2, 0.61, 15.04], [6.18, 3.21, 15.02], [4.51, 1.91, 15.19], [3.08, 5.73, 15.71], [1.89, 3.82, 15.86], [1.93, 15.28, 15.92], [5.06, 4.84, 15.88], [5.06, 6.66, 15.94], [0.72, 5.79, 16.09], [5.59, 1.91, 16.74], [3.89, 3.24, 16.68], [3.9, 0.6, 16.73], [1.49, 1.9, 17.03], [0.1, 0.04, 17.41], [0.02, 3.82, 17.4], [4.48, 5.69, 17.7], [2.24, 4.42, 17.87], [2.04, 7.24, 17.85], [0.49, 5.86, 18.26], [2.36, 9.56, 6.96], [1.19, 7.74, 7.1], [1.19, 11.37, 7.1], [4.27, 8.72, 6.86], [4.27, 10.39, 6.86], [0.01, 9.56, 7.15], [4.81, 13.38, 7.57], [3.17, 14.72, 7.71], [3.17, 12.04, 7.7], [0.84, 13.38, 7.93], [5.49, 11.5, 8.19], [5.49, 7.61, 8.19], [3.94, 9.55, 8.84], [1.57, 8.27, 9.09], [1.57, 10.84, 9.09], [6.05, 9.55, 9.19], [4.67, 13.37, 9.73], [3.52, 11.48, 9.85], [3.52, 7.63, 9.85], [0.38, 12.47, 9.84], [0.38, 14.28, 9.84], [2.34, 13.38, 10.01], [0.92, 9.55, 10.62], [5.46, 10.89, 10.73], [5.46, 8.22, 10.73], [3.08, 9.55, 10.98], [1.54, 7.64, 11.39], [1.54, 11.47, 11.39], [0.03, 13.38, 11.78], [3.85, 12.06, 12.0], [3.85, 14.69, 12.0], [2.16, 13.38, 12.17], [0.77, 9.55, 12.73], [5.83, 7.64, 12.88], [5.83, 11.46, 12.88], [2.71, 8.65, 12.88], [2.71, 10.46, 12.88], [4.65, 9.55, 13.03], [3.27, 13.38, 13.59], [1.58, 14.67, 13.78], [1.57, 12.07, 13.78], [5.4, 13.38, 14.02], [3.91, 11.47, 14.39], [3.89, 7.64, 14.37], [2.36, 9.57, 14.77], [6.18, 8.23, 15.07], [6.18, 10.87, 15.03], [4.5, 9.56, 15.18], [3.11, 13.36, 15.74], [1.92, 11.46, 15.91], [1.95, 7.63, 15.77], [5.06, 12.47, 15.98], [5.07, 14.27, 15.97], [0.75, 13.34, 16.13], [5.56, 9.54, 16.66], [3.89, 10.88, 16.72], [3.85, 8.21, 16.66], [1.45, 9.52, 16.9], [5.91, 7.79, 17.81], [6.22, 11.37, 17.53], [4.61, 13.39, 17.88], [2.31, 11.97, 18.01], [2.39, 14.5, 17.92], [0.64, 13.28, 18.31], [0.56, 1.09, 31.59], [3.67, 3.8, 31.38], [5.59, 2.52, 31.36], [1.75, 2.52, 31.36], [5.58, 15.21, 30.71], [1.77, 15.21, 30.71], [3.67, 1.49, 30.4], [0.56, 3.54, 30.09], [3.67, 14.95, 29.71], [0.56, 1.67, 29.36], [4.87, 3.24, 29.17], [2.47, 3.23, 29.17], [4.86, 0.64, 28.37], [2.48, 0.64, 28.37], [0.56, 14.42, 28.18], [3.67, 2.17, 27.89], [0.56, 0.96, 27.47], [3.67, 3.99, 27.08], [5.6, 2.48, 26.96], [1.75, 2.48, 26.96], [5.6, 15.24, 26.13], [1.74, 15.24, 26.13], [3.68, 1.45, 26.0], [0.56, 3.52, 25.66], [3.67, 14.92, 25.21], [0.55, 1.7, 24.87], [4.86, 3.2, 24.74], [2.48, 3.2, 24.74], [4.86, 0.66, 23.91], [2.48, 0.65, 23.92], [0.55, 14.42, 23.72], [3.67, 2.14, 23.34], [0.55, 0.97, 23.01], [3.62, 3.99, 22.75], [5.59, 2.48, 22.46], [1.77, 2.43, 22.44], [5.54, 0.11, 21.63], [1.76, 15.27, 21.66], [3.73, 1.69, 21.25], [0.6, 3.44, 21.26], [3.57, 15.06, 20.7], [0.09, 1.98, 20.02], [4.45, 3.62, 19.17], [2.31, 3.25, 20.1], [4.52, 0.56, 19.12], [2.2, 0.96, 19.47], [0.44, 14.74, 19.6], [3.21, 2.23, 18.41], [0.56, 6.18, 31.59], [3.67, 8.89, 31.38], [5.59, 7.62, 31.36], [1.75, 7.62, 31.36], [5.58, 5.02, 30.71], [1.77, 5.02, 30.71], [3.67, 6.59, 30.4], [0.56, 8.64, 30.09], [3.67, 4.76, 29.71], [0.56, 6.77, 29.36], [4.87, 8.33, 29.17], [2.47, 8.33, 29.17], [4.86, 5.73, 28.37], [2.48, 5.73, 28.37], [0.56, 4.23, 28.18], [3.67, 7.27, 27.89], [0.56, 6.06, 27.47], [3.67, 9.08, 27.08], [5.6, 7.58, 26.96], [1.75, 7.57, 26.96], [5.6, 5.05, 26.13], [1.74, 5.05, 26.13], [3.68, 6.54, 26.0], [0.56, 8.61, 25.66], [3.67, 4.73, 25.21], [0.55, 6.8, 24.87], [4.86, 8.29, 24.74], [2.48, 8.29, 24.74], [4.87, 5.78, 23.92], [2.47, 5.77, 23.94], [0.57, 4.21, 23.77], [3.68, 7.33, 23.47], [0.52, 6.05, 23.0], [3.73, 9.12, 22.6], [5.6, 7.55, 22.31], [1.72, 7.58, 22.5], [5.56, 4.88, 21.76], [1.7, 5.05, 21.71], [3.65, 6.37, 21.78], [0.61, 8.68, 21.16], [3.73, 4.53, 20.86], [0.77, 6.99, 20.12], [5.08, 8.59, 20.03], [2.75, 8.14, 20.44], [4.95, 6.15, 19.86], [2.69, 5.74, 19.63], [0.41, 4.49, 19.62], [3.9, 7.52, 18.82], [0.56, 11.28, 31.59], [3.67, 13.99, 31.38], [5.59, 12.71, 31.36], [1.75, 12.71, 31.36], [5.58, 10.12, 30.71], [1.77, 10.12, 30.71], [3.67, 11.68, 30.4], [0.56, 13.73, 30.09], [3.67, 9.86, 29.71], [0.56, 11.86, 29.36], [4.87, 13.43, 29.17], [2.47, 13.43, 29.17], [4.86, 10.83, 28.37], [2.48, 10.83, 28.37], [0.56, 9.32, 28.18], [3.67, 12.36, 27.89], [0.56, 11.15, 27.47], [3.67, 14.18, 27.08], [5.6, 12.67, 26.96], [1.75, 12.67, 26.96], [5.6, 10.15, 26.13], [1.74, 10.14, 26.13], [3.68, 11.64, 26.0], [0.56, 13.71, 25.66], [3.67, 9.83, 25.21], [0.55, 11.89, 24.87], [4.86, 13.39, 24.74], [2.48, 13.39, 24.74], [4.86, 10.83, 23.89], [2.48, 10.84, 23.89], [0.53, 9.31, 23.69], [3.66, 12.39, 23.45], [0.57, 11.15, 23.0], [3.68, 14.22, 22.63], [5.61, 12.66, 22.5], [1.74, 12.68, 22.45], [5.65, 10.31, 21.53], [1.8, 10.18, 21.62], [3.68, 11.7, 21.57], [0.51, 13.74, 21.3], [3.71, 9.92, 20.67], [0.54, 12.03, 20.0], [4.81, 13.5, 20.34], [2.47, 13.42, 20.13], [4.52, 11.31, 19.3], [3.19, 9.51, 18.61], [0.91, 9.67, 19.33], [2.46, 11.18, 19.97]], "largest_force_eV_per_A": 0.027}, "notes_on_the_results": {"warnings": ["The joined cell has rearranged, moving an atom of B in Ni₃B by 2.0 Å, and another search could end elsewhere."]}, "run_times": ["structure search with the learned potential PET-MAD and D3 (272 atoms): 1,221 s on 16 vCPUs (AMD EPYC).", "r²SCAN+rVV10 relaxation of a slab in our DFT code, 7 runs (128 to 272 atoms): 330 to 4,688 s each on 16 vCPUs (Intel Xeon).", "r²SCAN+rVV10 single point of a slab in our DFT code, 7 runs (128 to 272 atoms): 160 to 2,184 s each on 16 vCPUs (Intel Xeon)."]}